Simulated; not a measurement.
{"formula": "Li2Te", "space_group": "Fm-3m", "property": "relaxed structure and ground state", "method": {"name": "vdW-DF3-opt2", "program": "VASP 6.6.1", "in_general": "The crystal is relaxed with density functional theory in VASP, a plane-wave PAW code, using vdW-DF3-opt2, a nonlocal van der Waals functional, with spin. DFT starts from a learned potential's guess (PET-MAD or PET-OMat) where that lies near the starting structure, and from the starting structure too where the guess goes far. A few collinear magnetic orders are tried wherever a moment survives, and the relaxation keeps the starting symmetry unless such an order lowers it. All this is at 0 K, for perfectly ordered crystals, without zero-point energy, spin–orbit coupling or a Hubbard U. VASP gives the energies, forces and stresses, and our own optimiser moves the atoms and the cell, with the stress corrected for the finite cutoff.", "caveats": ["Spin–orbit coupling, which is left out, may narrow this gap. In our tests on 257 tellurides, pooled over methods from PBE and r²SCAN to hybrids and G₀W₀, it took 0.2 eV off the gap in the median, and up to 0.6."]}, "values": {"volume_Å3_per_atom": 22.58, "density_g_per_cm3": 3.47, "formation_energy_eV_per_atom": -1.058, "band_gap_eV": 2.43, "least_direct_gap_eV": 3.17, "magnetic_order": "none"}, "structure": {"cell": {"a": 6.471}, "sites": [["Li", "8c", 0.25, 0.25, 0.25], ["Te", "4a", 0, 0, 0]], "relaxed_in": "vdW-DF3-opt2", "starting_structure": "a measured one from the Crystallography Open Database", "before_relaxation": {"space_group": "Fm-3m", "cell": {"a": 6.504}, "sites": [["Li", "8c", 0.25, 0.25, 0.25], ["Te", "4a", 0, 0, 0]]}}, "measured": ["Measured at an unlisted temperature: a = 6.504 Å (Zintl et al., Zeitschrift für Elektrochemie und angewandte physikalische Chemie 40, 588, 1934; COD 1010875). Cells that old were often given in kX units, and so may be 0.2% too short. The relaxed volume is 1.5% smaller."], "notes_on_the_results": {"notes": ["Relaxed Li₂Te: space group Fm-3m, 3 atoms in the primitive cell, 22.58 Å³ per atom, 3.47 g/cm³", "Neighbours: Li has 4 Te at 2.80 Å [LiTe₄ tetrahedron]. Te has 8 Li at 2.80 Å [TeLi₈ cube]. The shortest Li–Li distance is 3.24 Å.", "Formation energy: −1.058 eV per atom, from bcc Li (space group Im-3m) and trigonal Te (space group P3_121).", "Magnetism: no moments survive from a start with parallel spins.", "Band gap (vdW-DF3-opt2): 2.43 eV, indirect, from Γ to X. The least direct gap is 3.17 eV, at Γ. Spin–orbit coupling, which is left out, may narrow this gap. In our tests on 257 tellurides, pooled over methods from PBE and r²SCAN to hybrids and G₀W₀, it took 0.2 eV off the gap in the median, and up to 0.6."]}, "run_times": {"this_calculation": ["VASP, vdW-DF3-opt2 single point, 2 runs (3 atoms): 9 s (4×4×4 k-mesh, spin-polarised, light settings) and 14 s (7×7×7 k-mesh) on 16 vCPUs (AMD EPYC).", "The learned potential PET-OMat, finite-difference Hessian to precondition DFT's relaxation (3 atoms): 10 s on 4 vCPUs (AMD EPYC).", "VASP, vdW-DF3-opt2 relaxation (3 atoms, 4×4×4 k-mesh, 3 steps): 20 s on 16 vCPUs (Intel Xeon).", "VASP, vdW-DF3-opt2 single point with band energies (3 atoms, 5×5×5 k-mesh, bands at 65 k-points): 29 s on 16 vCPUs (Intel Xeon).", "Together these used 20 vCPU-minutes."]}}